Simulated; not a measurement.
{"formula": "Ba2GaNbO6", "space_group": "Fm-3m", "property": "point defect", "of": {"defect": "Nb on Ga's site"}, "method": {"name": "r²SCAN supercell at one k-point, searched from several starting structures in PBEsol, relaxed in VASP, given its energies by single points in our DFT code, corrected for its size, and set against HSE06's band edges", "program": "VASP 6.6.1 for the supercells' structures, with our DFT code for their energies, our DFT code for the band edges and the permittivity, and pydefect 0.10.1 for the correction", "known_error": "This sort of defect wasn't checked systematically, but donors' levels deeper than 0.1 eV were 0.4 eV from measured ones on average, and anion vacancies' 0.6 eV; formation energies were 0.5 eV off for Schottky and Frenkel pairs, nearly all in halides, and a like calculation of neutral oxygen vacancies was 0.8 eV off. All those tests but the oxygen vacancies' had VASP's energies for the supercells, and not our DFT code's. The cells weren't relaxed again in our DFT code, which would usually change the energies only slightly. A capture's relaxation and emission peak are more sensitive to that."}, "notes": ["Where Nb has a partly filled d or f shell, its levels are less sure, since r²SCAN misplaces such a shell.", "The remaining notes are on the crystal's structure and ground state.", "In a wide-gap oxide of Ti, V, Nb, Ta, Mo or W, the gap in r²SCAN is typically 0 to 15% below the measured edge of absorption, by our tests."], "caution": "Some of these results are doubtful; see the notes after them.", "structure": {"cell": {"a": 8.064}, "sites": [["Ba", "8c", 0.25, 0.25, 0.25], ["Ga", "4a", 0, 0, 0], ["Nb", "4b", 0.5, 0.5, 0.5], ["O", "24e", 0.2516, 0, 0]], "relaxed_in": "r²SCAN", "starting_structure": "a calculated one from the Alexandria database"}, "values": {"host_band_gap_eV": 4.81, "stable_charges": [2, 1, 0, -1], "further_charges_may_be_stable": true, "transition_levels": [{"charges": "+2/+1", "above_valence_band_eV": 3.87, "below_conduction_band_eV": 0.94}, {"charges": "+1/0", "above_valence_band_eV": 3.96, "below_conduction_band_eV": 0.85}, {"charges": "0/-1", "above_valence_band_eV": 4.0, "below_conduction_band_eV": 0.81}], "formation_energy_with_fermi_level_at_valence_band_top_eV": {"+2": -6.58, "+1": -2.7, "0": 1.25, "-1": 5.25}, "formation_energy_with_fermi_level_in_mid_gap_eV": -1.77, "growth_for_these_energies": {"favours_the_defect": "most", "chemical_potentials_from_elements_at_0_K_eV": {"Nb": -2.32, "Ga": 0.0}, "in_equilibrium_with": ["elemental Ga", "solid Ba₅Nb₄O₁₅ from the Materials Project"]}, "opposite_growth": {"chemical_potentials_from_elements_at_0_K_eV": {"Nb": -9.23, "Ga": -4.06}, "in_equilibrium_with": ["O₂ gas at 1000 K and 1 bar", "solid Ba₃Ga₄O₉ from the Materials Project", "solid Ba₄GaNbO₈ (structure by analogy)"], "adds_to_formation_energy_eV": 2.85}, "unpaired_electrons": {"+2": 0, "+1": 1, "0": 2, "-1": 3}, "capture_of_a_carrier": {"charge_before": 1, "captures": "hole", "zero_phonon_line_eV": 3.87, "relaxation_energy_eV": 0.74, "mean_phonon_energy_meV": 89, "huang_rhys_factor": 8.3, "classical_barrier_to_nonradiative_capture_eV": 3.31, "emission_peak_if_radiative_eV": 3.13, "emission_width_at_300_K_eV": 0.62}}, "ground_state": {"method": "r²SCAN", "program": "our DFT code", "energy_above_hull_meV_per_atom": 0, "magnetic_order": "none"}, "notes_on_the_results": {"notes": ["Those differ slightly, which adds to the error of any difference between the runs, and can by itself fail a check.", "Charges from +2 to −4 were calculated, in a supercell of 60 atoms whose images lie 9.9 Å apart. There, at one mean-value k-point, away from Γ, VASP relaxed 24 defect structures with PBEsol, and then, with r²SCAN, the best at each charge that the defect held. A relaxation stops, often at its first step in the second functional, once it is predicted to gain under 4 meV more in the first or 8 meV in the second, and that gain is counted. One that runs out of steps may have up to 50 meV left. The size correction (after Kumagai and Oba) uses a static permittivity of 33.", "Aligned by the mean electrostatic potential, HSE06's valence-band top lies 0.77 eV below r²SCAN's, and its conduction-band bottom 0.34 eV above r²SCAN's, whose gap is 3.70 eV with the supercell's settings. Unless it is said below, a deep level stays put while those edges move, so its depth changes by that edge's shift.", "The formation energies and levels are from single points in our DFT code with r²SCAN, at the same k-point, on the structures that VASP relaxed: the perfect cell's and the defect's at charges of +2, +1, 0, −1, −2, −3 and −4. The elements' energies are our DFT code's too, as the chemical potentials are. The structures, the spins, the orbitals that decide which states count and the relaxation that follows a capture are VASP's. So are r²SCAN's own gap and band edges above, and the energy by which the perfect crystal traps a carrier, which therefore compares only roughly with the energies here.", "It isn't clear whether one of its orbitals shifts with a band edge from r²SCAN to HSE06, which leaves its level (−3/−4) unsettled.", "At a charge of +2, it has 6 O at 2.01 Å, where Ga had 6 O at 2.03 Å. At a charge of +1, with one unpaired electron and 54% of the atoms' spin on one Nb, it has 6 O at 2.00 to 2.05 Å, where Ga had 6 O at 2.03 Å. At a charge of 0, with two unpaired electrons and 48% of the atoms' spin on one Nb, it has 6 O at 2.05 to 2.07 Å, where Ga had 6 O at 2.03 Å. At a charge of −1, with three unpaired electrons and 43% of the atoms' spin on one Nb, it has 6 O at 2.07 Å, where Ga had 6 O at 2.03 Å. At a charge of −3, with one unpaired electron and 40% of the atoms' spin on one Nb, it has 6 O at 2.06 Å, where Ga had 6 O at 2.03 Å.", "At a charge of +1 the defect can capture a hole from the valence-band top, which frees 3.87 eV. The atoms then move, by 0.8 amu^½ Å in mass-weighted distance, and give 0.74 eV to phonons, so the emission peaks at 3.13 eV. Of that relaxation, 0.45 eV is the correction for the cell's size, mostly for the ions' polarisation beyond it. The motion and its forces are only those within the cell. By the forces that set off that motion, the phonons' mean energy is 89 meV, and so the Huang–Rhys factor is 8.3. That makes the band 0.60 eV wide at half its height in the cold, and 0.62 eV at 300 K. The two states' parabolas cross 3.3 eV up, which is the classical barrier to capture without light. Any error in HSE06's gap passes into these energies. Stiff modes rule the phonons' mean energy, so the Huang–Rhys factor is a lower bound. This isn't the light of a transition within Nb's own d or f shells, which wasn't calculated. The hole is taken from its band's edge, though by this method it first traps itself in this crystal, by 0.32 eV, which would lower the zero-phonon line by as much. In our tests in GaN, this method's emission peaks were 0.15 to 0.9 eV too low.", "At a charge of −3, but for the move of the conduction-band bottom to HSE06's, electrons are bound hardly more deeply than in the perfect crystal, if at all, and may lie on the host. So that charge isn't counted. Whether a charge more negative than −1 is stable isn't known, since that turns on an energy that this method can't give.", "These numbers aren't settled, and are only for information. With the Fermi level at the valence-band top, the formation energy came out at 9.77 eV at a charge of −2, 14.24 eV at −3 and 18.87 eV at −4. Counted from the valence-band top, the runs put the level (−1/−3) at 4.50 eV and the level (−3/−4) at 4.63 eV.", "O₂ is taken as no richer than at 1000 K and 1 bar, and all else is at 0 K. With the Fermi level less than 3.29 eV above the valence-band top its energy is below zero, so it would form until it had pushed the Fermi level back.", "The charges +1 and 0 are stable by 0.04 eV at most, which is within this method's error, so they may not all be stable. Each charge's spin was chosen at a k-point that splits degenerate levels, and in PBEsol unless another came close there, so a higher one may be the true one. Only the nearest neighbours are listed, so longer bonds may be left out. In such a compound of Nb, HSE06's gap may be too wide as well as too narrow, and the levels' depths err with it. The edges' error also passes into the formation energies of charged states, and of those with a shallow or localised carrier."]}, "run_times": {"this_property": ["Our DFT code, r²SCAN single point (10 atoms, 4×4×4 k-mesh): 5 s on 4 vCPUs (Intel Xeon).", "Our DFT code, HSE06 single point with band energies (10 atoms, 4×4×4 k-mesh, bands at 1 k-point): 11 s on 16 vCPUs (AMD EPYC).", "Our DFT code, r²SCAN single point with band energies (10 atoms, 5×5×5 k-mesh, bands at 4 k-points): 5 s on 4 vCPUs (Intel Xeon).", "Our DFT code, r²SCAN DFPT Γ-point phonons, permittivity and Born charges with their ground state (10 atoms, 4×4×4 k-mesh, further k-points of its own for the field's response): 54 s on 4 vCPUs (Intel Xeon).", "pydefect, finite-size charge corrections, 27 runs: 2 to 3 s each on 4 vCPUs, summing to 63 s.", "Our DFT code, r²SCAN single point, 8 runs (60 atoms, 1 k-point): from 53 s (charged cell) to 5.9 min (spin-polarised, charged cell) on 4 vCPUs (Intel Xeon), summing to 18 min.", "Its runs, timed or not, include those on the perfect crystal, and any on an element, but not those behind its hull of competing phases."]}}